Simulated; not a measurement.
{"formula": "Rb2MnGeI6", "space_group": "P1", "property": "effective masses", "method": {"name": "r²SCAN+U+rVV10 without spin–orbit coupling or phonons, as the bare bands' conductivity masses, averaged over each edge's carriers at 300 K", "program": "The DFT code and BoltzTraP2 26.3.1"}, "notes": ["A carrier's mass is the harmonic mean over directions.", "The distance to the next band is the least at one k-point, among the states within 0.1 eV of the edge.", "Spin–orbit coupling on its heavy atoms can change the masses markedly.", "The moments are held in their order, which a real crystal may have lost at 300 K. Another order, even of nearly the same energy, can halve or double a heavy mass.", "These masses can depend strongly on the U, and with the same U two codes differed by a quarter in one of our tests. Real carriers in such a crystal may hop as small polarons, which are left out.", "The remaining notes are on the crystal's structure and ground state.", "In our tests on five chlorides and bromides, the gap in r²SCAN with a U was up to 1.5 eV too narrow.", "With spin–orbit coupling a gap in r²SCAN+U+rVV10 is usually too narrow, so it needn't be nearer the real one than the gap without.", "r²SCAN+U+rVV10 can choose the wrong magnetic order, or give one to a crystal that really has none."], "caution": "Some of these results are doubtful; see the notes after them.", "values": {"electron_mass_mₑ": 0.76, "electron_masses_by_direction_mₑ": {"at 13° from [10−1]": 0.37, "at 26° from [101]": 1.3, "at 18° from b": 2.1}, "electron_density_of_states_mass_mₑ": 0.91, "effective_density_of_conduction_states_at_300_K_per_cm3": 2.2e+19, "distance_to_the_next_conduction_band_of_its_spin_eV": 0.38, "hole_mass_mₑ": 3.5, "hole_masses_by_direction_mₑ": {"at 17° from a": 1.7, "at 12° from c": 4.6, "at 12° from the normal to the ac plane": 24}, "hole_density_of_states_mass_mₑ": 4.1, "effective_density_of_valence_states_at_300_K_per_cm3": 2.1e+20, "distance_to_the_next_valence_band_of_its_spin_eV": 0.08}, "structure": {"cell": {"a": 7.909, "b": 8.165, "c": 8.427, "alpha": 60.93, "beta": 78.71, "gamma": 62.92}, "sites": [["Rb", "1a", 0, 0, 0], ["Rb", "1a", 0.3685, 0.157, 0.3443], ["Mn", "1a", 0.579, 0.7472, 0.0007], ["Ge", "1a", 0.1186, 0.6012, 0.6375], ["I", "1a", 0.3997, 0.7311, 0.7742], ["I", "1a", 0.422, 0.5991, 0.3289], ["I", "1a", 0.5072, 0.1385, 0.9061], ["I", "1a", 0.8765, 0.0073, 0.4559], ["I", "1a", 0.9608, 0.515, 0.0059], ["I", "1a", 0.9431, 0.4416, 0.5442]], "relaxed_in": "r²SCAN+U+rVV10 (U = 1.7 eV on Mn)", "starting_structure": "a calculated one from the Alexandria database"}, "ground_state": {"method": "r²SCAN+U+rVV10", "program": "dft", "energy_above_hull_meV_per_atom": 40, "magnetic_order": "antiferromagnetic"}, "notes_on_the_results": {"notes": ["The magnetic cell is twice as large as the crystal's primitive cell. That folds the bands, so the next band can be the same one, brought from another wavevector.", "The remaining notes are on the crystal's structure and ground state.", "The spins lie 7.9 Å or more apart and hardly couple, so they would be paramagnetic at all but the lowest temperatures.", "The ground state's band edges weren't searched for again with spin–orbit coupling, so its gap with that may be too wide."], "on_the_method": {"known_error": "We have no test on magnets or on bands as narrow as its holes', whose masses depend strongly on the functional and the U, and whose real carriers often hop as small polarons."}}, "run_times": {"this_property": ["r²SCAN+U+rVV10 single point with band energies, 7 runs (20 atoms, 60 k-points, spin-polarised): from 68 s (bands at 1 k-point) to 10 min (bands at 320 k-points) on 16 vCPUs (Intel Xeon), summing to 41 min.", "BoltzTraP2, band interpolation and Boltzmann transport (20 atoms, 10 bands, 607 irreducible k-points): 24 s on 4 vCPUs (AMD EPYC).", "Together these used 11 vCPU-hours."]}}